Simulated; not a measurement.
{"formula": "TlBiGeS4", "space_group": "P2_1/c", "property": "electric field gradients and quadrupole couplings", "method": {"name": "r²SCAN+rVV10", "program": "dft", "known_error": "In our tests on 74 crystals, 83 quadrupole couplings of various elements lay typically 10% from the measured ones, and within 25% four times in five, though small ones can be far off."}, "notes": ["The gradients are for atoms at rest. Vzz is the tensor's principal value of largest size. A coupling is the size of eQVzz/h, for the isotope's tabulated quadrupole moment Q (Stone, IAEA, INDC(NDS)-0833, 2021, and for Bi arXiv:2503.19488). A site's number counts its element's sites in the structure's order. The gradients are calculated with harder PAW data than usual, which can change the gradients at elements other than Bi by about a tenth.", "Spin–orbit coupling is left out, which can move the gradients at and beside Tl and Bi. In our tests it moved some heavy elements' by next to nothing, and Bi's in Bi₂Se₃ by over half.", "The remaining notes are on the crystal's structure and ground state.", "Without spin–orbit coupling, the gap in r²SCAN+rVV10 of a compound of Pb, Bi or Po can be far wider than the real one, as it is in PbTe and Bi₂Te₃.", "With spin–orbit coupling a gap in r²SCAN+rVV10 is usually too narrow, so it needn't be nearer the real one than the gap without."], "caution": "Some of these results are doubtful; see the notes after them.", "structure": {"cell": {"a": 6.574, "b": 6.707, "c": 16.991, "beta": 107.83}, "sites": [["Tl", "4e", 0.2374, 0.2454, 0.4652], ["Bi", "4e", 0.2593, 0.2107, 0.2173], ["Ge", "4e", 0.2916, 0.7314, 0.8451], ["S", "4e", 0.0825, 0.7407, 0.9244], ["S", "4e", 0.0867, 0.6782, 0.7151], ["S", "4e", 0.4739, 0.513, 0.1307], ["S", "4e", 0.4958, 0.5007, 0.3605]], "relaxed_in": "r²SCAN+rVV10", "starting_structure": "a guess, made by putting other elements into another crystal's structure, and relaxing or resizing it with learned potentials"}, "values": {"sites": {"Tl": {"Vzz_1e21_V_per_m2": 5.32, "asymmetry": 0.62}, "Bi": {"Vzz_1e21_V_per_m2": 11.8, "asymmetry": 0.37, "Vzz_axis": "at 86° to its shortest bond (to S)", "isotope": "209Bi", "quadrupole_coupling_size_MHz": 120, "highest_NQR_line_MHz": 19.8}, "Ge": {"Vzz_1e21_V_per_m2": 2.91, "asymmetry": 0.71, "isotope": "73Ge", "quadrupole_coupling_size_MHz": 13.8, "highest_NQR_line_MHz": 2.2}, "S1": {"Vzz_1e21_V_per_m2": 11.8, "asymmetry": 0.98, "isotope": "33S", "quadrupole_coupling_size_MHz": 19.8, "highest_NQR_line_MHz": 11.3}, "S2": {"Vzz_1e21_V_per_m2": -9.95, "asymmetry": 0.9, "isotope": "33S", "quadrupole_coupling_size_MHz": 16.7, "highest_NQR_line_MHz": 9.4}, "S3": {"Vzz_1e21_V_per_m2": 9.36, "asymmetry": 0.03, "isotope": "33S", "quadrupole_coupling_size_MHz": 15.7, "highest_NQR_line_MHz": 7.85}, "S4": {"Vzz_1e21_V_per_m2": 9.32, "asymmetry": 0.83, "isotope": "33S", "quadrupole_coupling_size_MHz": 15.6, "highest_NQR_line_MHz": 8.67}}}, "ground_state": {"method": "r²SCAN+rVV10", "program": "dft", "energy_above_hull_meV_per_atom": 0, "magnetic_order": "none"}, "notes_on_the_results": {"notes": ["By Löwdin's projections, Bi's p orbital along the axis of Vzz holds 0.69 electrons, and the two across it 0.70 each on average. These counts move charge from anions to cations, so they compare only between sites with like neighbours, and to about 0.03 electron. In our tests an imbalance of under 0.2 electron followed the gradient poorly.", "Where the asymmetry is near 1, Vzz's sign and axis say little.", "The remaining notes are on the crystal's structure and ground state.", "The ground state's band edges weren't searched for again with spin–orbit coupling, so its gap with that may be too wide."]}, "run_times": {"this_property": ["r²SCAN+rVV10 single point with electric field gradients (28 atoms, 60 k-points, 800 eV cutoff): 56 s on 16 vCPUs (Intel Xeon).", "r²SCAN+rVV10 single point (28 atoms, 60 k-points): 49 s on 16 vCPUs (Intel Xeon).", "Together these used 28 vCPU-minutes."]}}